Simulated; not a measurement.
{"formula": "InWO2", "space_group": "C2/m", "property": "a calculation that gave no result", "of": {"calculation": "magnetocrystalline anisotropy", "settings": {"functional": "r2SCAN", "self-consistent": false}}, "method": {"name": "magnetocrystalline anisotropy, for the crystal as relaxed in r²SCAN+U (U = 3 eV on W)", "program": "dft"}, "notes": ["The remaining notes are on the crystal's structure and ground state.", "The magnetic orders were compared without spin–orbit coupling, which is strong on W, and can change which is lowest.", "r²SCAN+U can choose the wrong magnetic order, or give one to a crystal that really has none."], "caution": "The crystal's structure or ground state is in some doubt; see the notes after the results.", "structure": {"cell": {"a": 5.269, "b": 3.319, "c": 6.947, "beta": 103.09}, "sites": [["In", "2a", 0, 0, 0], ["W", "2d", 0, 0.5, 0.5], ["O", "4i", 0.1034, 0, 0.3409]], "relaxed_in": "r²SCAN+U (U = 3 eV on W)", "starting_structure": "a calculated one from the Alexandria database"}, "ground_state": {"method": "r²SCAN+U", "program": "dft", "energy_above_hull_meV_per_atom": 268, "magnetic_order": "antiferromagnetic"}, "notes_on_the_results": {"notes": ["The anisotropy is not settled, since the spins' response to spin–orbit coupling could not be solved.", "The remaining notes are on the crystal's structure and ground state.", "The crystal's relaxation began in space group R-3m with 4 atoms in the primitive cell, and didn't keep that symmetry.", "The lowest calculated mixture of competing phases rests on the fitted energy of W, with which that metal's compounds are usually off by 0.1 eV for each of its atoms, and seldom by over 0.3. Alloys and other metal-rich compounds of W are left out in r²SCAN+U, and one of them might lower the mixture.", "Against the structure on which the magnetic orders were first compared, the lowest one's relaxation strains the crystal by up to 7.5% and shifts atoms by up to 0.12 Å.", "The crystal comes out as a metal with its U, which suits insulators: a U favours moments, and an order of charges or orbitals that would open a gap can be missed.", "A U works against bonds between atoms of Mo or W, and favours moments in their place: in our tests with r²SCAN, it removed the pairs of MoO₂'s measured structure, and took the real La₂Mo₂O₇ from 9 to 67 meV per atom above the hull. Here such atoms have moments and lie near enough to bond, so those moments, the structure and any gap may be false, and the crystal may seem more stable than it is."]}, "run_times": {"this_calculation": ["r²SCAN single point with force-theorem magnetic anisotropy, stopped by an error (8 atoms, 320 k-points, spin-polarised): 28 s on 16 vCPUs (AMD EPYC)."]}}